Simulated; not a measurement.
{"formula": "SrYBi2", "space_group": "R-3m", "property": "Bader charges", "method": {"name": "r²SCAN+rVV10, with Bader's analysis of the density", "program": "our DFT code", "known_error": "In our tests on over 100 crystals, our DFT code's and VASP's mean charges of an element differed by 0.01 e in the median, and by about 0.3 e at most, in perchlorates, where our DFT code's match a calculation with all the electrons."}, "notes": ["A Bader charge is not an oxidation state: in a salt it's usually smaller, and in an alloy it also counts how the atoms share the space.", "Our own script averages the atoms' charges, and gives any maximum of the density on a bond between two like atoms of a non-metal or metalloid to those atoms.", "Electrons between the atoms, as in an electride, count as an atom's unless the density has a maximum there.", "The values leave out spin–orbit coupling."], "values": {"mean_charges_e": {"Sr": 1.38, "Y": 1.67, "Bi": -1.53}, "mean_basin_volumes_Å3": {"Sr": 21.3, "Y": 17.9, "Bi": 50.0}}, "structure": {"cell": {"a": 4.545, "c": 23.364}, "sites": [["Sr", "3a", 0, 0, 0], ["Y", "3b", 0, 0, 0.5], ["Bi", "6c", 0, 0, 0.2419]], "relaxed_in": "r²SCAN+rVV10", "starting_structure": "a calculated one from the Alexandria database"}, "ground_state": {"method": "r²SCAN+rVV10", "program": "our DFT code", "energy_above_hull_meV_per_atom": 94, "magnetic_order": "none"}, "run_times": {"this_property": ["Our DFT code, r²SCAN+rVV10 single point with Bader charges (4 atoms, 1,728 k-points): 34 s on 4 vCPUs (Intel Xeon)."]}}